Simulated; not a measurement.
{"formula": "SbP3O9", "space_group": "Cc", "property": "Mössbauer parameters", "of": {"nucleus": "121Sb"}, "method": {"name": "r²SCAN", "program": "dft", "known_error": "In our tests its isomer shifts missed 16 measured ones by 0.5 mm/s on average, and its quadrupole couplings missed 83 measured ones of various elements, three of them Sb's, by 10% in the median."}, "notes": ["The parameters are for atoms at rest. Velocities are for the γ ray of 37.13 keV. The coupling is eQVzz, for the ground level's tabulated quadrupole moment Q of −543 mb (Stone, IAEA, INDC(NDS)-0833, 2021).", "The isomer shift is against InSb, from the density at the nucleus by a straight line that is fitted to the measured shifts of 16 sites. In our tests that line put InSb itself at +0.47 mm/s, and not at zero. How well it ranks similar crystals hasn't been tested.", "Spin–orbit coupling is left out, which can move the gradients at and beside Sb. In our tests it moved some heavy elements' by next to nothing, and Bi's in Bi₂Se₃ by over half.", "The remaining notes are on the crystal's structure and ground state.", "The gap in r²SCAN is typically 20 to 30% too narrow, by our tests."], "caution": "The crystal's structure or ground state is in some doubt; see the notes after the results.", "values": {"sites": {"Sb": {"isomer_shift_mm_per_s": -9.01, "quadrupole_coupling_mm_per_s": 9.36, "Vzz_1e21_V_per_m2": -21.3, "asymmetry": 0.12, "Vzz_axis": "at 26° to its shortest bond (to O)"}}}, "structure": {"cell": {"a": 13.938, "b": 6.595, "c": 10.267, "beta": 124.76}, "sites": [["Sb", "4a", 0, 0.2667, 0], ["P", "4a", 0.17, 0.1424, 0.8796], ["P", "4a", 0.2449, 0.4263, 0.736], ["P", "4a", 0.3437, 0.0611, 0.6758], ["O", "4a", 0.0614, 0.2432, 0.8481], ["O", "4a", 0.1601, 0.0357, 0.2872], ["O", "4a", 0.1215, 0.5066, 0.1158], ["O", "4a", 0.2504, 0.3171, 0.8776], ["O", "4a", 0.2647, 0.2514, 0.6465], ["O", "4a", 0.248, 0.1035, 0.0682], ["O", "4a", 0.3408, 0.5755, 0.8029], ["O", "4a", 0.402, 0.0038, 0.3461], ["O", "4a", 0.42, 0.1045, 0.6219]], "relaxed_in": "r²SCAN", "starting_structure": "a calculated one from the Alexandria database"}, "ground_state": {"method": "r²SCAN", "program": "dft", "energy_above_hull_meV_per_atom": 0, "magnetic_order": "none"}, "notes_on_the_results": {"notes": ["By Löwdin's projections, Sb's valence shell holds 1.82 s and 1.51 p electrons, of which the p orbital along the axis of Vzz holds 0.60 electrons, and the two across it 0.45 each on average. These counts move charge from anions to cations, so they compare only between sites with like neighbours, and to about 0.03 electron. In our tests an imbalance of under 0.2 electron followed the gradient poorly. In a few test crystals an s electron was worth about −19 mm/s of shift, and a p electron +1.", "The remaining notes are on the crystal's structure and ground state.", "The crystal's relaxation moved far from the starting structure."]}, "run_times": {"this_property": ["r²SCAN single point with electric field gradients (26 atoms, 108 k-points): 15 s on 16 vCPUs (AMD EPYC).", "r²SCAN single point (26 atoms, 108 k-points): 21 s on 16 vCPUs (AMD EPYC).", "Together these used 9.6 vCPU-minutes."]}}